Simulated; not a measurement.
{"series": "Selective deposition: a layer of acetone on each surface", "what_changes": "the surface", "about": "These values are gathered from the members' own records, and the series may have further members that aren't given here. A pair of members is compared in the methods that have both. The methods disagree on it if two put it in opposite orders, each by more than any stated margin, and it's otherwise too close to tell if one is within that margin. Signs are counted likewise. A percentage is null where the mean size is within the margin. Agreement between methods doesn't show that they're right.", "quantities": [{"quantity": "the energy of adding the first molecule, in eV", "methods_and_checks": ["Plane-wave PAW DFT on slabs in the DFT code, with no zero-point terms. Learned potentials proposed the packings, r²SCAN+rVV10 relaxed them, and any other method is a single point on those. Each energy is that of its own equation, and the full layer is by our own criterion. A lower packing may exist. This method's transition states missed our check against measurements: r²SCAN+rVV10 put 18 of 19, mostly of small molecules on silicon and metals, lower against the gas than experiments do, and was off by 0.38 eV on average (76% of their mean size, or 3.7 decades in a rate at 250 °C), and rev-vdW-DF2 by 0.30 eV (59%). A second check judged r²SCAN+rVV10's mean errors by pass marks that we fixed beforehand. Its measurements are mostly of small molecules, and its desorptions mostly of weakly bound ones, near 200 K. The 55 free-energy barriers to desorption from metals were 22% off, mostly too high, which passes, but is no better than guessing one value for all (rev-vdW-DF2 was 30% off, mostly too low, and misses). Without Au and Ag r²SCAN+rVV10's error is 32%, which would miss. The 31 on bare oxides and graphite were 18% off, which passes (rev-vdW-DF2 was 29% off, and misses). The 20 prefactors of desorption were 1.5 decades off, mostly too high, which only just passes, but is no better than guessing one value for all. The 16 free-energy barriers to a first reaction on metals were 26% off, mostly too low, which misses (rev-vdW-DF2 was 26% off, mostly too low, and misses). The 14 free-energy barriers to a layer's decomposition on metals were 51% off, mostly too high, which misses, and is no better than guessing one value for all (rev-vdW-DF2 was 50% off, and misses). The worst was four times too high, in a perfect layer that left its fragments no free site, and 3 more layers gave no value. The 10 chances that a precursor reacts at a collision were 4.2 decades off, too high in 8, which misses, and is no better than guessing one value for all (rev-vdW-DF2 was 4.0 decades off, too high in 8, and misses). About half of those references are our estimates from the dose that saturates a face, whereas the calculation is for its best site. The 12 chances that H₂ or CH₄ reacts at a collision with a metal were 1.6 decades off, too high in 12, which passes (rev-vdW-DF2 was 1.0 decades off, too high in 10, and passes). The 43 full layers' densities were 27% off, which misses. On metals the outcome was right for 42 of 43 molecules that react on heating, and 18 of 27 that leave whole, which misses. Another 5 of its slowest cases hadn't ended. No rate was checked for a precursor of Mo, Ru or Hf, on a native oxide, or for any precursor on a layer. The agreement is also counted without RPBE, for lack of a dispersion term. These are calculated steps on ideal slabs, and no forecast of whether or where a film grows, even where the methods agree. A rule that we built on such steps called 22 of 50 published cases of selective deposition rightly (44%), where always saying “no selectivity” gets 25."], "members": [{"member": "bare Cu(111)", "note": "acetone → C₃H₅O* + ½ H₂ (scission of one of its C–H bonds), up to 4.7 per nm². Its own record lists a doubt.", "r²SCAN+rVV10": -0.28, "rev-vdW-DF2": 0.11, "optB88-vdW": 0.1, "RPBE": 1.27}, {"member": "bare Mo(110)", "note": "acetone → C₃H₅O* + ½ H₂ (scission of one of its C–H bonds), up to 4.6 per nm².", "r²SCAN+rVV10": -2.11, "rev-vdW-DF2": -1.96, "optB88-vdW": -1.9, "RPBE": -0.72}, {"member": "bare Ru(0001)", "note": "acetone → C₃H₅O* + ½ H₂ (scission of one of its C–H bonds), up to 4.4 per nm².", "r²SCAN+rVV10": -1.31, "rev-vdW-DF2": -1.09, "optB88-vdW": -1.02, "RPBE": 0.19}, {"member": "bare TiN(100)", "note": "acetone → C₃H₅O* + ½ H₂ (scission of one of its C–H bonds on the face's metal atoms), up to 3.4 per nm².", "r²SCAN+rVV10": -1.38, "rev-vdW-DF2": -1.12, "optB88-vdW": -1.26, "RPBE": -0.14}, {"member": "bare W(110)", "note": "acetone → C₃H₅O* + ½ H₂ (scission of one of its C–H bonds), up to 4.7 per nm².", "r²SCAN+rVV10": -2.08, "rev-vdW-DF2": -1.84, "optB88-vdW": -1.78, "RPBE": -0.63}], "agreement": {"margin": 0.03, "all methods but RPBE": {"on_each_member's_sign": {"agree": 4, "disagree": 1}, "on_each_pair's_order": {"agree": 8, "disagree": 0, "too_close_to_tell": 2}}, "all methods": {"on_each_member's_sign": {"agree": 3, "disagree": 2}, "on_each_pair's_order": {"agree": 8, "disagree": 0, "too_close_to_tell": 2}}, "rev-vdW-DF2 against r²SCAN+rVV10": {"on_each_member's_sign": {"agree": 4, "disagree": 1}, "on_each_pair's_order": {"agree": 8, "disagree": 0, "too_close_to_tell": 2}, "mean_difference": 0.252, "mean_absolute_difference_as_percent_of_the_mean_size": 17.6, "mean_absolute_difference_in_changes_between_members_as_percent_of_their_mean_size": 11.7}, "optB88-vdW against r²SCAN+rVV10": {"on_each_member's_sign": {"agree": 4, "disagree": 1}, "on_each_pair's_order": {"agree": 9, "disagree": 0, "too_close_to_tell": 1}, "mean_difference": 0.26, "mean_absolute_difference_as_percent_of_the_mean_size": 18.2, "mean_absolute_difference_in_changes_between_members_as_percent_of_their_mean_size": 13.8}, "RPBE against r²SCAN+rVV10": {"on_each_member's_sign": {"agree": 3, "disagree": 2}, "on_each_pair's_order": {"agree": 9, "disagree": 0, "too_close_to_tell": 1}, "mean_difference": 1.43, "mean_absolute_difference_as_percent_of_the_mean_size": 99.6, "mean_absolute_difference_in_changes_between_members_as_percent_of_their_mean_size": 16.5}}}, {"quantity": "the mean energy of adding a molecule, up to the full layer, in eV", "methods_and_checks": ["Plane-wave PAW DFT on slabs in the DFT code, with no zero-point terms. Learned potentials proposed the packings, r²SCAN+rVV10 relaxed them, and any other method is a single point on those. Each energy is that of its own equation, and the full layer is by our own criterion. A lower packing may exist. This method's transition states missed our check against measurements: r²SCAN+rVV10 put 18 of 19, mostly of small molecules on silicon and metals, lower against the gas than experiments do, and was off by 0.38 eV on average (76% of their mean size, or 3.7 decades in a rate at 250 °C), and rev-vdW-DF2 by 0.30 eV (59%). A second check judged r²SCAN+rVV10's mean errors by pass marks that we fixed beforehand. Its measurements are mostly of small molecules, and its desorptions mostly of weakly bound ones, near 200 K. The 55 free-energy barriers to desorption from metals were 22% off, mostly too high, which passes, but is no better than guessing one value for all (rev-vdW-DF2 was 30% off, mostly too low, and misses). Without Au and Ag r²SCAN+rVV10's error is 32%, which would miss. The 31 on bare oxides and graphite were 18% off, which passes (rev-vdW-DF2 was 29% off, and misses). The 20 prefactors of desorption were 1.5 decades off, mostly too high, which only just passes, but is no better than guessing one value for all. The 16 free-energy barriers to a first reaction on metals were 26% off, mostly too low, which misses (rev-vdW-DF2 was 26% off, mostly too low, and misses). The 14 free-energy barriers to a layer's decomposition on metals were 51% off, mostly too high, which misses, and is no better than guessing one value for all (rev-vdW-DF2 was 50% off, and misses). The worst was four times too high, in a perfect layer that left its fragments no free site, and 3 more layers gave no value. The 10 chances that a precursor reacts at a collision were 4.2 decades off, too high in 8, which misses, and is no better than guessing one value for all (rev-vdW-DF2 was 4.0 decades off, too high in 8, and misses). About half of those references are our estimates from the dose that saturates a face, whereas the calculation is for its best site. The 12 chances that H₂ or CH₄ reacts at a collision with a metal were 1.6 decades off, too high in 12, which passes (rev-vdW-DF2 was 1.0 decades off, too high in 10, and passes). The 43 full layers' densities were 27% off, which misses. On metals the outcome was right for 42 of 43 molecules that react on heating, and 18 of 27 that leave whole, which misses. Another 5 of its slowest cases hadn't ended. No rate was checked for a precursor of Mo, Ru or Hf, on a native oxide, or for any precursor on a layer. The agreement is also counted without RPBE, for lack of a dispersion term. These are calculated steps on ideal slabs, and no forecast of whether or where a film grows, even where the methods agree. A rule that we built on such steps called 22 of 50 published cases of selective deposition rightly (44%), where always saying “no selectivity” gets 25."], "members": [{"member": "bare Cu(111)", "note": "acetone → C₃H₅O* + ½ H₂ (scission of one of its C–H bonds), up to 4.7 per nm². Its own record lists a doubt.", "r²SCAN+rVV10": -0.2, "rev-vdW-DF2": 0.1, "optB88-vdW": 0.03, "RPBE": 1.31}, {"member": "bare Mo(110)", "note": "acetone → C₃H₅O* + ½ H₂ (scission of one of its C–H bonds), up to 4.6 per nm².", "r²SCAN+rVV10": -1.77, "rev-vdW-DF2": -1.59, "optB88-vdW": -1.56, "RPBE": -0.14}, {"member": "bare Ru(0001)", "note": "acetone → C₃H₅O* + ½ H₂ (scission of one of its C–H bonds), up to 4.4 per nm².", "r²SCAN+rVV10": -1.13, "rev-vdW-DF2": -0.9, "optB88-vdW": -0.88, "RPBE": 0.5}, {"member": "bare TiN(100)", "note": "acetone → C₃H₅O* + ½ H₂ (scission of one of its C–H bonds on the face's metal atoms), up to 3.4 per nm².", "r²SCAN+rVV10": -1.39, "rev-vdW-DF2": -1.14, "optB88-vdW": -1.32, "RPBE": -0.07}, {"member": "bare W(110)", "note": "acetone → C₃H₅O* + ½ H₂ (scission of one of its C–H bonds), up to 4.7 per nm².", "r²SCAN+rVV10": -1.7, "rev-vdW-DF2": -1.5, "optB88-vdW": -1.48, "RPBE": -0.12}], "agreement": {"margin": 0.03, "all methods but RPBE": {"on_each_member's_sign": {"agree": 4, "disagree": 1}, "on_each_pair's_order": {"agree": 10, "disagree": 0}}, "all methods": {"on_each_member's_sign": {"agree": 3, "disagree": 2}, "on_each_pair's_order": {"agree": 9, "disagree": 0, "too_close_to_tell": 1}}, "rev-vdW-DF2 against r²SCAN+rVV10": {"on_each_member's_sign": {"agree": 4, "disagree": 1}, "on_each_pair's_order": {"agree": 10, "disagree": 0}, "mean_difference": 0.232, "mean_absolute_difference_as_percent_of_the_mean_size": 18.7, "mean_absolute_difference_in_changes_between_members_as_percent_of_their_mean_size": 7.8}, "optB88-vdW against r²SCAN+rVV10": {"on_each_member's_sign": {"agree": 4, "disagree": 0, "too_close_to_tell": 1}, "on_each_pair's_order": {"agree": 10, "disagree": 0}, "mean_difference": 0.196, "mean_absolute_difference_as_percent_of_the_mean_size": 15.8, "mean_absolute_difference_in_changes_between_members_as_percent_of_their_mean_size": 10.2}, "RPBE against r²SCAN+rVV10": {"on_each_member's_sign": {"agree": 3, "disagree": 2}, "on_each_pair's_order": {"agree": 9, "disagree": 0, "too_close_to_tell": 1}, "mean_difference": 1.53, "mean_absolute_difference_as_percent_of_the_mean_size": 123.9, "mean_absolute_difference_in_changes_between_members_as_percent_of_their_mean_size": 19.9}}}]}